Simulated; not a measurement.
{"formula": "Ta2C", "space_group": "Pnnm", "property": "surface energy and work function", "of": {"face": "(1 0 0)", "terminations": ["2 Ta, with C at 1.23 Å beneath it as cut", "C, with 2 Ta at 1.23 Å beneath it as cut"]}, "method": {"name": "r²SCAN on a slab", "program": "dft", "known_error": "In our r²SCAN tests, work functions were 0.2 eV too low on average and up to 0.7 (37 faces of 16 crystals), and five elements' mean surface energies within 21% of measurement; compounds' are untested."}, "notes": ["The surface stress is rough: in our test on one face of a metal, it went from 0.8 to 1.9 N/m with the mesh and the thickness.", "The cut breaks 35.6 Ta–Ta (2.92 to 3.07 Å) and 17.8 Ta–C (2.16 to 2.24 Å) bonds per nm², for the two new faces together.", "The slab's two sides differ, so its energy and stress are their means, and any pair of numbers is in the order of the terminations.", "The slab is bare and stoichiometric. A learned potential (PET-OMat) chose its cut and starting positions, from which r²SCAN relaxed it, with its middle held. A reconstruction may have been missed, and no other thickness was tried.", "The values leave out spin–orbit coupling."], "values": {"mean_surface_energy_J_per_m2": 3.81, "work_function_eV": [4.76, 5.56], "mean_tensile_surface_stress_averaged_over_directions_N_per_m": 2.0, "outer_atoms_move_out_from_slab_middle_A": [{"Ta": -0.05}, {"C": -0.24}]}, "structure": {"cell": {"a": 4.902, "b": 5.511, "c": 3.06}, "sites": [["Ta", "4g", 0.2419, 0.3449, 0], ["C", "2a", 0, 0, 0]], "relaxed_in": "r²SCAN", "starting_structure": "a calculated one from the Alexandria database", "slab": {"atoms": 18, "thickness_A": 14.7, "surface_cell": {"a": 3.06, "b": 5.51, "gamma": 90.0}}}, "ground_state": {"method": "r²SCAN", "program": "dft", "energy_above_hull_meV_per_atom": 44, "magnetic_order": "none"}, "notes_on_the_results": {"notes": ["Another cut of this face gives 3.61 J/m².", "The remaining notes are on the crystal's structure and ground state.", "The crystal lies 44 meV per atom above another structure of this formula, a measured one (COD 8101059) in space group P-3m1."]}, "run_times": {"this_property": ["The learned potential PET-OMat, first guess at the structure, which DFT may not use (6 atoms): 9 s on 4 vCPUs (AMD EPYC).", "The learned potential PET-OMat, screening and relaxations of candidate slabs, 4 runs (at most 112 atoms): from 34 s (1 face) to 2.5 min (14 faces) on 16 vCPUs, summing to 4.5 min.", "r²SCAN relaxation in a fixed cell, 4 runs (cell with vacuum): from 26 s (18 atoms, 96 k-points, 6 steps) to 48 s (36 atoms, 36 k-points, 8 steps) on 16 vCPUs (AMD EPYC), summing to 2.2 min.", "r²SCAN single point, 8 runs: from 10 s (6 atoms, 2,520 k-points) to 39 s (36 atoms, 81 k-points, cell with vacuum) on 16 vCPUs (AMD EPYC), summing to 2.9 min.", "Together these used 2.6 vCPU-hours.", "These runs were for 4 cuts of its faces together."]}}